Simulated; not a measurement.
{"formula": "AgCu2SbS4", "space_group": "I-42m", "property": "point defect", "of": {"defect": "Sb on Cu's site"}, "method": {"name": "HSE06 supercell at one k-point, with the atoms held where r²SCAN left them after a search in PBEsol, and corrected for its size", "program": "VASP 6.6.1, with our DFT code for the band gap and the permittivities, and pydefect 0.10.1 for the correction", "known_error": "This sort of defect wasn't checked systematically, but donors' levels deeper than 0.1 eV were 0.3 eV from measured ones on average, and anion vacancies' 0.5 eV; those tests had no host whose gap r²SCAN closes."}, "notes": ["Charges from +4 to +2 were calculated, in a supercell of 48 atoms whose images lie 10.3 Å apart. There, at one mean-value k-point, away from Γ, VASP relaxed ten defect structures with PBEsol, and then, with r²SCAN, the best at each charge that the defect held. A relaxation stops, often at its first step in the second functional, once it is predicted to gain under 4 meV more in the first or 8 meV in the second, and that gain is counted. One that runs out of steps may have up to 50 meV left. The size correction (after Kumagai and Oba) uses a static permittivity of 14.9 to 19.5 by axis, from our DFT code's perturbation theory with r²SCAN. That functional gives this crystal next to no gap, so the permittivity is a rough one, from a coarse k-mesh that avoids the points of high symmetry.", "VASP then ran HSE06 on one of the defect's structures and on the perfect cell, with the atoms held. Those are the states that were stable in r²SCAN or might become so, and the hybrid hasn't tested any other charge. The valence-band top is the perfect cell's highest level, moved by r²SCAN's step from its k-point to the true top, and the gap of 0.7 eV is HSE06's by our DFT code.", "Only the nearest neighbours are listed, so longer bonds may be left out.", "The values leave out spin–orbit coupling.", "The remaining notes are on the crystal's structure and ground state.", "r²SCAN puts Cu's and Ag's filled d levels too high, so such a compound's gap is typically 0.6 to 1.1 eV too narrow, and can close."], "caution": "Some of these results are doubtful; see the notes after them.", "structure": {"cell": {"a": 5.579, "c": 10.71}, "sites": [["Ag", "2a", 0, 0, 0], ["Cu", "4d", 0, 0.5, 0.25], ["Sb", "2b", 0, 0, 0.5], ["S", "8i", 0.2402, 0.2402, 0.3603]], "relaxed_in": "r²SCAN", "starting_structure": "a calculated one from the Alexandria database"}, "values": {"host_band_gap_eV": 0.71, "stable_charges": null, "transition_levels": [{"charges": "+2/+1", "above_valence_band_eV": null, "below_conduction_band_eV": null}, {"charges": "+1/0", "above_valence_band_eV": null, "below_conduction_band_eV": null}]}, "ground_state": {"method": "r²SCAN", "program": "our DFT code", "energy_above_hull_meV_per_atom": 18, "magnetic_order": "none"}, "notes_on_the_results": {"notes": ["As the Fermi level rises through the gap, the defect's charge seems to go from +2 to +1, then 0. (+2/+1) isn't settled: at a charge of +1, not every starting structure settled in the search for a distortion that traps its electron. (+1/0) isn't settled: at a charge of +1, not every starting structure settled in the search for a distortion that traps its electron. It isn't known whether the defect can turn negative.", "Counting from the valence-band top, the study from r²SCAN's energies, in the same gap, has (+2/+1) not settled; (+1/0) not settled. Not all of that study's levels are settled.", "At a charge of +2, it has 4 S at 2.57 to 2.68 Å, where Cu had 4 S at 2.30 Å, and lies 0.3 Å off the site.", "In r²SCAN the crystal's bands meet or nearly do, so its step to the valence-band top is rough."]}, "run_times": {"this_property": ["Our DFT code, r²SCAN single point (8 atoms, 75 k-points): 9 s on 4 vCPUs (AMD EPYC).", "Our DFT code, HSE06 single point with band energies, 2 runs (8 atoms, 5×5×5 k-mesh): 37 s (bands at 2 k-points) and 1.8 min (bands at 3 k-points) on 16 vCPUs (AMD EPYC).", "Our DFT code, HSE06 single point (8 atoms, 5×5×5 k-mesh): 39 s on 16 vCPUs (AMD EPYC).", "Our DFT code, r²SCAN single point with band energies (8 atoms, 147 k-points, bands at 4 k-points): 6 s on 4 vCPUs (AMD EPYC 9R45).", "Our DFT code, r²SCAN DFPT permittivity and Born charges with their ground state (8 atoms, 75 k-points): 9.4 min on 4 vCPUs (Intel Xeon 6975P-C).", "Our DFT code, r²SCAN DFPT Γ-point phonons with their ground state (8 atoms, 75 k-points): 47 min on 4 vCPUs (Intel Xeon Platinum 8259CL).", "pydefect, finite-size charge corrections, 12 runs: 2 s each on 4 vCPUs, summing to 24 s.", "Its runs, timed or not, include those on the perfect crystal, and the semilocal search for the defect's structures."]}}